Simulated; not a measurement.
{"formula": "RbCl", "space_group": "Fm-3m", "property": "sound speeds, the Debye temperature, and rough estimates of the thermal conductivity", "method": {"name": "Christoffel's equation for sound, starting from the crystal as relaxed in optB88-vdW", "program": "VASP 6.6.1", "run_in": "optB88-vdW", "by_quantity": ["Debye temperature, longitudinal speed of sound, transverse speed of sound: optB88-vdW, from the elastic constants"], "in_general": "The elastic constants, from strained cells in the ground state's own method, give the speeds and the Debye temperature. Cahill's model gives the conductivity of a glass, and Slack's formula a rough one for the crystal, with no scattering calculated and the anharmonicity guessed from Poisson's ratio. In our test on 51 measured crystals, with r²SCAN's elastic constants, Slack's was typically off by a factor of 2.6, either way. The ground state's own program gives the stresses. Our own scripts fit the elastic constants to them, and apply the published formulas."}, "values": {"longitudinal_sound_speed_of_a_polycrystal_in_km/s": 3.24, "shear_sound_speed_of_a_polycrystal_in_km/s": 1.74, "Debye_mean_of_the_sound_speeds_in_km/s": 1.81, "highest_sound_speed_in_any_direction_in_km/s": 4.03, "lowest_sound_speed_in_any_direction_in_km/s": 1.23, "acoustic_impedance_of_a_polycrystal_in_MRayl": 9.2, "Debye_temperature_from_the_elastic_constants_in_K": 165, "least_lattice_thermal_conductivity_at_300_K_by_Cahill's_model_in_W/(m_K)": 0.34, "lattice_thermal_conductivity_at_300_K_by_Slack's_formula_in_W/(m_K)": 1.9}, "structure": {"cell": {"a": 6.557}, "sites": [["Rb", "4a", 0, 0, 0], ["Cl", "4b", 0.5, 0.5, 0.5]], "relaxed_in": "optB88-vdW", "starting_structure": "a measured one from the Crystallography Open Database"}, "notes_on_the_results": {"notes": ["Sound, from the elastic constants by VASP's optB88-vdW: in a polycrystal 3.24 km/s lengthwise and 1.74 in shear, from a bulk modulus of 18.3 GPa, a shear modulus of 8.6 GPa and a density of 2.85 g/cm³. Its acoustic impedance is 9.2 MRayl.", "The three waves' speeds in km/s are 4.03, 1.23 and 1.23 along a. Over all directions they range from 1.23 to 4.03.", "Debye temperature: 165 K, from a mean speed of 1.81 km/s, which is over the single crystal's directions and weights the slowest waves most.", "Cahill's model gives 0.34 W/(m K) at 300 K for the conductivity that its lattice would have as a glass, which is roughly the least that it could have.", "Slack's formula gives 1.9 W/(m K) at 300 K, for 2 atoms in the primitive cell and a Grüneisen parameter of 1.75, which is only guessed from Poisson's ratio, 0.30. No scattering of phonons was calculated."]}, "run_times": {"this_calculation": ["The learned potential PET-OMat, finite-difference Hessian to precondition DFT's relaxation, 2 runs (2 atoms): 1 s each on 4 vCPUs (AMD EPYC).", "VASP, optB88-vdW relaxation in a fixed cell for the elastic constants, 2 runs (2 atoms, 7×7×7 k-mesh, 1 step): 21 to 22 s each on 16 vCPUs (Intel Xeon).", "Together these used 12 vCPU-minutes."]}}